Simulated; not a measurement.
{"formula": "NaBiO3", "space_group": "R-3", "property": "relaxed structure and ground state", "method": {"name": "r²SCANh", "program": "dft", "in_general": "The crystal is relaxed with density functional theory in a plane-wave PAW code, using r²SCANh, a hybrid of r²SCAN with a tenth of exact exchange, with spin. DFT starts from a learned potential's guess (PET-MAD or PET-OMat) where that lies near the starting structure, and from the starting structure too where the guess goes far. A few collinear magnetic orders are tried wherever a moment survives, and the relaxation keeps the starting symmetry unless such an order lowers it. All this is at 0 K, for perfectly ordered crystals, without zero-point energy, spin–orbit coupling, a Hubbard U or long-range dispersion forces. Here r²SCAN relaxes each crystal first and searches its magnetic orders. r²SCANh then relaxes it again on a coarser k-mesh, and its energy is corrected to the usual mesh by the change that r²SCAN shows between the two. That leaves an error of about 2 meV per atom in an insulator, and up to 20 in a metal. Where both functionals give a crystal no moments and a gap of over 0.15 eV, and r²SCAN shows that the coarser mesh displaces its structure, that is corrected in the same way."}, "values": {"volume_Å3_per_atom": 14.16, "density_g_per_cm3": 6.57, "formation_energy_eV_per_atom": -1.238, "band_gap_eV": 2.57, "least_direct_gap_eV": 2.69, "magnetic_order": "none"}, "structure": {"cell": {"a": 5.558, "c": 15.872}, "sites": [["Na", "6c", 0, 0, 0.1389], ["Bi", "6c", 0, 0, 0.3431], ["O", "18f", 0.0163, 0.3869, 0.926]], "relaxed_in": "r²SCANh", "starting_structure": "a measured one from the Crystallography Open Database", "before_relaxation": {"space_group": "R-3", "cell": {"a": 5.567, "c": 15.989}, "sites": [["Na", "6c", 0, 0, 0.1446], ["Bi", "6c", 0, 0, 0.3428], ["O", "18f", 0.0174, 0.3888, 0.9256]]}}, "measured": ["Measured at an unlisted temperature: a = 5.567 Å and c = 15.989 Å (Kumada et al., Materials Research Bulletin 35, 2397, 2000; COD 1526788). The relaxed volume is 1.1% smaller. In the measured cell, the relaxed fractional coordinates put every atom within 0.10 Å of its measured place."], "notes_on_the_results": {"notes": ["Relaxed NaBiO₃: space group R-3, 10 atoms in the primitive cell, 14.16 Å³ per atom, 6.57 g/cm³", "Neighbours: Na has 6 O (3 at 2.34 and 3 at 2.54 Å) [NaO₆ octahedron, angles 69 to 102°]. Bi has 6 O (3 at 2.08 and 3 at 2.13 Å) [BiO₆ octahedron, angles 80 to 98°]. O has 2 Bi at 2.08 and 2.13 Å and 2 Na at 2.34 and 2.54 Å. The shortest Bi–Bi distance is 3.22 Å, Na–Bi 3.24 Å and Na–Na 3.33 Å.", "Formation energy: −1.238 eV per atom, from bcc Na (space group Im-3m), rhombohedral Bi (space group R-3m) and O₂ molecules.", "Magnetism: no moments.", "r²SCAN had relaxed the crystal to 14.32 Å³ per atom.", "Band gap (r²SCANh): 2.57 eV, indirect, from a point near k = (0.56, −0.37, 0.37) to Γ. The least direct gap is 2.69 eV, at Γ. On this structure r²SCAN's gap is 1.82 eV, and its least direct gap is 1.96 eV. Here k is in the reciprocal axes of the conventional cell."]}, "run_times": {"this_calculation": ["r²SCAN single point, 4 runs (10 atoms): from 7 s (4×4×4 k-mesh, spin-polarised) to 17 s (320 k-points) on 4 vCPUs (Intel Xeon), summing to 42 s.", "r²SCAN relaxation (10 atoms, 4×4×4 k-mesh, 5 steps): 6 s on 4 vCPUs (Intel Xeon).", "r²SCANh relaxation (10 atoms, 50 k-points, 6 steps): 24 s on 16 vCPUs (Intel Xeon).", "r²SCAN single point with band energies, 2 runs (10 atoms, 4×4×4 k-mesh): 6 s (bands at 41 k-points) and 8 s (bands at 89 k-points) on 4 vCPUs (Intel Xeon).", "r²SCANh single point with band energies (10 atoms, 4×4×4 k-mesh, bands at 2 k-points): 16 s on 16 vCPUs (Intel Xeon).", "Together these used 15 vCPU-minutes."]}}